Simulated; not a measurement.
{"formula": "SrC2O2N2", "space_group": "R3c", "property": "Seebeck coefficient against doping and temperature", "of": {"carriers": "electrons"}, "method": {"name": "Boltzmann equation at a constant relaxation time, on HSE06's bands with spin–orbit coupling, as our own script fitted them to its levels and r²SCAN's", "program": "The DFT code and BoltzTraP2 26.3.1", "known_error": "In our only tests with gaps over 1 eV in r²SCAN, on three oxides and TiCoSb, whose gaps reach 2.2 eV, it fell short of all 14 measured coefficients, typically by a third."}, "notes": ["BoltzTraP2 interpolated the bands from 58 k-points that symmetry leaves distinct, and misses further points near the edges by about 1 meV.", "Each mass is that of one parabolic band with as many electrons and the same conductivity or Seebeck coefficient.", "The values without an axis are for grains of all orientations side by side.", "While one sign of carrier conducts, the coefficient depends on how the relaxation time changes with energy, and not on its length. The second set of values has scattering in proportion to the density of states, which in doped crystals missed measurements by more, nearly always falling short, and sometimes had the wrong sign.", "Doping only moves the Fermi level in the static crystal's bands, which is crude at 10²¹ per cm³. Phonon drag and polarons are left out, and whether the crystal can be so doped or so heated isn't calculated.", "The remaining notes are on the crystal's structure and ground state.", "The gap in r²SCAN is typically 20 to 30% too narrow, by our tests."], "caution": "Some of these results are doubtful; see the notes after them.", "structure": {"cell": {"a": 11.914, "c": 12.56}, "sites": [["Sr", "18b", 0.0049, 0.3573, 0], ["C", "18b", 0.1204, 0.022, 0.1416], ["C", "18b", 0.1263, 0.0423, 0.8811], ["O", "18b", 0.141, 0.4278, 0.8132], ["O", "18b", 0.1704, 0.4175, 0.5421], ["N", "18b", 0.023, 0.1247, 0.6405], ["N", "18b", 0.0442, 0.1306, 0.3827]], "relaxed_in": "r²SCAN", "starting_structure": "a measured one from the Crystallography Open Database"}, "values": {"net_doping_per_cm3": [1e+18, 1e+19, 1e+20, 1e+21], "seebeck_coefficient_microvolt_per_K": {"300 K": [-712, -514, -316, -119], "600 K": [-758, -560, -361, -160], "900 K": [-793, -594, -396, -198]}, "seebeck_coefficient_with_scattering_by_density_of_states_microvolt_per_K": {"300 K": [-678, -480, -285, -103], "600 K": [-749, -550, -353, -158], "900 K": [-803, -605, -408, -217]}, "seebeck_coefficient_by_axis_microvolt_per_K": {"a": {"300 K": [-674, -476, -279, -93], "600 K": [-738, -540, -342, -145], "900 K": [-767, -569, -370, -170]}, "c": {"300 K": [-722, -524, -325, -124], "600 K": [-762, -564, -365, -162], "900 K": [-797, -599, -400, -203]}}, "conductivity_over_relaxation_time_1e18_per_ohm_m_s": {"300 K": [0.0089, 0.089, 0.87, 7.6], "600 K": [0.0062, 0.062, 0.61, 5.4], "900 K": [0.0048, 0.048, 0.48, 4.3]}, "conductivity_over_relaxation_time_by_axis_1e18_per_ohm_m_s": {"a": {"300 K": [0.0027, 0.027, 0.26, 1.8], "600 K": [0.0015, 0.015, 0.15, 1.2], "900 K": [0.0011, 0.011, 0.11, 0.91]}, "c": {"300 K": [0.021, 0.21, 2.1, 19], "600 K": [0.016, 0.15, 1.5, 14], "900 K": [0.012, 0.12, 1.2, 11]}}, "fermi_level_above_the_conduction_band_bottom_eV": {"300 K": [-0.16, -0.1, -0.04, 0.04], "600 K": [-0.37, -0.25, -0.13, 0.0], "900 K": [-0.59, -0.41, -0.23, -0.04]}, "conductivity_mass_in_electron_masses": {"300 K": [3.2, 3.2, 3.2, 3.7], "600 K": [4.6, 4.6, 4.6, 5.2], "900 K": [5.9, 5.9, 5.9, 6.5]}, "seebeck_mass_in_electron_masses": {"300 K": [5.4, 5.4, 5.4, 4.5], "600 K": [3.9, 3.9, 3.8, 3.3], "900 K": [3.4, 3.4, 3.4, 3.2]}, "highest_power_factor_over_relaxation_time_1e10_W_per_m_K2_s": {"300 K": 13, "600 K": 14, "900 K": 17}, "doping_at_that_power_factor_per_cm3": {"300 K": 5e+20, "600 K": 7e+20, "900 K": 1e+21}, "seebeck_coefficient_at_that_power_factor_microvolt_per_K": {"300 K": -182, "600 K": -194, "900 K": -198}, "gap_of_these_bands_eV": 5.38}, "ground_state": {"method": "r²SCAN", "program": "dft", "energy_above_hull_meV_per_atom": 0, "magnetic_order": "none"}, "notes_on_the_results": {"notes": ["The bands are r²SCAN's, corrected by a fit to HSE06's own levels at 34 k-points. Near the edges the fit misses a point that is left out of it by about 2 meV, on average.", "The bands have a gap of 5.38 eV, against a gap of 4.47 eV in r²SCAN with spin–orbit coupling.", "Within 0.3 eV of their bottom, the conduction bands have minima at the zone-boundary point k = (0.5, 0.5, 0) (3 valleys), at Γ (one valley, 0.06 eV higher), at a point near k = (0, 0, 1) (2 valleys, in one spin–orbit branch, 0.09 eV higher) and at a point near k = (0.23, 0.54, 0.5) (one valley, 0.27 eV higher). Here k is in the reciprocal axes of the conventional cell. Valleys with a barrier of under 15 meV between them count as one. Where the coupling parts the spins, a valley that is named for a point may lie beside it.", "The highest power factor is sought among the dopings of 10¹⁷ to 10²¹ per cm³ that give the coefficient the carriers' own sign, and leave the Fermi level within 0.5 eV of the gap. At 900 K it is still rising at one of those limits."]}, "run_times": {"this_property": ["r²SCAN+SOC single point with band energies, 4 runs (42 atoms, 3×3×3 k-mesh): from 25 s (bands at 4 k-points) to 2.2 min (bands at 33 k-points) on 16 vCPUs, summing to 5.0 min.", "Gaussian-process model of a hybrid's correction to the bands, 3 runs: 1 to 2 s each on 4 vCPUs (Intel Xeon), summing to 4 s.", "HSE06+SOC single point with band energies, 5 runs (42 atoms, 2×2×2 k-mesh, bands at 6 k-points, light settings): 4.1 to 4.6 min each on 32 vCPUs (AMD EPYC), summing to 22 min.", "BoltzTraP2, band interpolation and Boltzmann transport (42 atoms, 50 bands, 58 irreducible k-points): 7 s on 4 vCPUs (Intel Xeon).", "BoltzTraP2, band interpolation and search for valleys (42 atoms, 50 bands, 58 irreducible k-points): 2 s on 4 vCPUs (Intel Xeon).", "Together these used 13 vCPU-hours."]}}